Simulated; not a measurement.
{"formula": "Ca4RhGe", "space_group": "C2/c", "property": "plasma frequency and Fermi velocity", "method": {"name": "r²SCAN", "program": "The DFT code and BoltzTraP2 26.3.1", "known_error": "In our tests on 28 metals, its plasma frequencies missed the measured ones by 13% in the median and were mostly too high, most of all in the magnets Fe and FeSn, at 1.7 and 2.6 times the measured."}, "notes": ["BoltzTraP2 interpolated the bands from 498 irreducible k-points. The sums over the Fermi surface are at 300 K, without spin–orbit coupling. The plasma frequency is Drude's, unscreened. All electrons are taken to have one mean free path λ, which isn't calculated. Correlations that make electrons heavier are left out.", "These are the figures of the magnetic order that is given, and can change much with that order."], "caution": "The crystal's structure or ground state is in some doubt; see the notes after the results.", "values": {"plasma_frequency_eV": 2.18, "rms_fermi_velocity_1e5_m_per_s": 3.24, "resistivity_times_mean_free_path_1e-16_ohm_m2": 36.4, "lowest_plasma_frequency_eV": 1.79, "highest_plasma_frequency_eV": 2.7, "resistivity_times_mean_free_path_along_best_axis_1e-16_ohm_m2": 26.6, "resistivity_times_mean_free_path_along_worst_axis_1e-16_ohm_m2": 47.0, "spin_polarisation_of_current_percent": 2}, "structure": {"cell": {"a": 9.203, "b": 13.566, "c": 6.383, "beta": 121.66}, "sites": [["Ca", "8f", 0.1223, 0.1751, 0.0855], ["Ca", "8f", 0.2066, 0.4427, 0.279], ["Rh", "4e", 0, 0.0037, 0.25], ["Ge", "4e", 0, 0.6368, 0.25]], "relaxed_in": "r²SCAN", "starting_structure": "a calculated one from the Alexandria database"}, "ground_state": {"method": "r²SCAN", "program": "dft", "energy_above_hull_meV_per_atom": 48, "magnetic_order": "ferromagnetic", "kind_of_order_is_decided_in_this_method": false}, "notes_on_the_results": {"notes": ["The plasma frequency is 2.70 eV at 6° from c, 1.94 along b and 1.79 at 6° from the normal to the bc plane, with a root mean square of 2.18.", "The resistivity times λ is 26.6 × 10⁻¹⁶ Ω m² at 8° from c, 42.3 along b and 47.0 at 8° from the normal to the bc plane, with a harmonic mean of 36.4.", "The mean plasma frequency is 1.56 eV for the majority spin and 1.53 eV for the minority spin, which add in squares. In these sums the two spins have 0.22 and 0.27 states per eV and atom, with root-mean-square velocities of 3.48 and 3.04 × 10⁵ m/s. With one relaxation time, the current's spin polarisation is 2%, in favour of the majority spin.", "The remaining notes are on the crystal's structure and ground state.", "The magnetic order is undecided, since no order with opposed spins was tried. DFT often gives a metal weak moments that the real one lacks, so this one's may not be real."]}, "run_times": {"this_property": ["r²SCAN single point with band energies, 5 runs (12 atoms, 288 k-points, spin-polarised): from 48 s (bands at 195 k-points) to 86 s (bands at 498 k-points) on 16 vCPUs (AMD EPYC), summing to 5.5 min.", "BoltzTraP2, band interpolation and Boltzmann transport, 3 runs (12 atoms, 9 bands): from 3 s (74 irreducible k-points) to 3 s (498 irreducible k-points) on 4 vCPUs (AMD EPYC), summing to 9 s.", "Together these used 89 vCPU-minutes."]}}